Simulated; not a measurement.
{"formula": "Ge2Ta2O7", "space_group": "Cmc2_1", "property": "second-order optical susceptibility", "method": {"name": "r²SCAN perturbation theory to third order, for the electrons at low frequency with the ions held", "program": "The DFT code, with our own scripts for the figures over directions", "known_error": "In our tests on 17 crystals with gaps over 1.5 eV in r²SCAN, a main entry was typically 15% from the one measured with infrared light and at worst 3 times it, in NaNO₂, and small entries were far rougher."}, "notes": ["The response has local fields but no excitons, and keeps r²SCAN's own gap, which is about 2.3 eV on its k-mesh, though a mesh can miss the band edges.", "d is half of χ⁽²⁾, in Voigt's notation with x, y and z along a, b and c. Symmetry, and Kleinman's at low frequency, gives the entries that aren't listed, and all change sign in the inverted crystal.", "A powder's d is Kurtz and Perry's root mean square over orientations, which ignores phase matching. The largest d is a size, without its sign.", "Miller's ratio is the powder's d over the cube of the mean linear susceptibility.", "The values leave out spin–orbit coupling.", "The remaining notes are on the crystal's structure and ground state.", "The gap in r²SCAN is typically 20 to 30% too narrow, by our tests."], "caution": "Some of these results are doubtful; see the notes after them.", "structure": {"cell": {"a": 3.907, "b": 26.117, "c": 5.691}, "sites": [["Ge", "4a", 0, 0.0672, 0], ["Ge", "4a", 0, 0.2116, 0.3516], ["Ta", "4a", 0, 0.3374, 0.4053], ["Ta", "4a", 0, 0.4449, 0.9353], ["O", "4a", 0, 0.0577, 0.3508], ["O", "4a", 0, 0.1495, 0.9347], ["O", "4a", 0, 0.2768, 0.2201], ["O", "4a", 0, 0.2981, 0.6849], ["O", "4a", 0, 0.3863, 0.1219], ["O", "4a", 0, 0.4059, 0.603], ["O", "4a", 0, 0.494, 0.1676]], "relaxed_in": "r²SCAN", "starting_structure": "a calculated one from the Alexandria database"}, "values": {"powder_d_pm_per_V": 3.57, "largest_d_with_pump_and_harmonic_polarised_alike_pm_per_V": 5.29, "light_polarised_for_that_d": "along c", "d_pm_per_V": {"d33": -5.29, "d31": -2.24, "d32": -2.21}, "refractive_indices_for_light_polarised": {"along a": 2.324, "along b": 2.319, "along c": 2.265}, "miller_ratio_pm_per_V": 0.045}, "ground_state": {"method": "r²SCAN", "program": "dft", "energy_above_hull_meV_per_atom": 160, "magnetic_order": "none"}, "notes_on_the_results": {"notes": ["A vibration at Γ is imaginary, at 181i cm⁻¹, so in r²SCAN the crystal would distort, unless zero-point motion or heat holds it. The values are for the structure as it stands."]}, "run_times": {"this_property": ["r²SCAN DFPT Raman tensors and χ⁽²⁾ with their ground state (22 atoms, 48 k-points, further k-points of its own for the field's response): 81 s on 16 vCPUs (AMD EPYC)."]}}